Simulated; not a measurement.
{"formula": "YCd4O(BO3)3", "space_group": "Cm", "property": "the gap in a hybrid whose share of exact exchange follows the crystal's screening", "method": {"name": "a dielectric-dependent hybrid, starting from the crystal as relaxed in r²SCAN", "program": "dft", "run_in": "DD-r²SCANH with spin–orbit coupling", "in_general": "DD-r²SCANH is r²SCAN with a share 1/ε∞ of exact exchange at every range. Elements beyond Ni bring spin–orbit coupling, except beside some lanthanides. Zero-point motion, narrowing wide gaps by up to 1 eV, is omitted. Allowing for both, over 39 solids (Riemelmoser et al., 2026, Nat. Commun. 17, 8323) its mean error was 0.1 eV for gaps under 4.5 eV and 0.4 above. HSE06 rivals it only below 2 eV. The DFT code gives the permittivity and the levels, and our own scripts find the band edges among them.", "caveats": ["This hybrid has no fitted number, but its authors chose r²SCAN as its base by agreement with measured band gaps, and this crystal may have been among those compared."]}, "notes": ["The DFT code calculated the crystal as relaxed in r²SCAN, with no atom moved, in the dielectric-dependent hybrid DD-r²SCANH, which here is r²SCAN with 28.0% exact exchange at every range."], "values": {"band_gap_by_DD-r²SCANH_in_eV": 5.11, "excess_of_the_least_direct_gap_over_the_band_gap_by_DD-r²SCANH_in_eV": 0.16, "electronic_permittivity_by_r²SCAN": 3.57}, "structure": {"cell": {"a": 7.924, "b": 15.726, "c": 3.491, "beta": 99.99}, "sites": [["Y", "2a", 0.0006, 0, -0.0041], ["Cd", "4b", 0.1401, 0.3882, 0.3351], ["Cd", "4b", 0.2615, 0.184, 0.6337], ["B", "2a", 0.3693, 0, 0.7062], ["B", "4b", 0.4513, 0.3039, 0.0868], ["O", "2a", 0.195, 0, 0.5832], ["O", "2a", 0.8236, 0, 0.4231], ["O", "4b", 0.0879, 0.1417, 0.0681], ["O", "4b", 0.2901, 0.324, 0.8919], ["O", "4b", 0.4556, 0.0763, 0.7671], ["O", "4b", 0.476, 0.2323, 0.3129]], "relaxed_in": "r²SCAN", "starting_structure": "a measured one from the Crystallography Open Database"}, "notes_on_the_results": {"notes": ["That share is the inverse of the electronic permittivity, which by perturbation theory in r²SCAN is 3.57, the mean of the principal values 3.42, 3.58 and 3.71.", "Band gap in DD-r²SCANH, with spin–orbit coupling: 5.11 eV, indirect, from the zone-boundary point k = (0, 1, 0) to Γ. The least direct gap is 5.27 eV, at Γ. Without the coupling the band gap is the same. The change that the coupling makes was found on a coarser k-mesh. Here k is in the reciprocal axes of the conventional cell."]}, "run_times": {"this_calculation": ["r²SCAN DFPT permittivity and Born charges with their ground state (18 atoms, 81 k-points, 81-point k-mesh for the density and further k-points of its own for the field's response): 41 s on 16 vCPUs (AMD EPYC).", "r²SCAN-based global hybrid single point with band energies, 2 runs (18 atoms): 2.1 min (45 k-points, bands at 6 k-points) and 16 min (48 k-points, bands at 3 k-points) on 16 vCPUs (Intel Xeon).", "r²SCAN+SOC single point with band energies (18 atoms, 32 k-points, with a search for the band edges over many further k-points): 28 s on 16 vCPUs (AMD EPYC).", "r²SCAN-based global hybrid+SOC single point with band energies (18 atoms, 45 k-points, bands at 1 k-point): 8.6 min on 32 vCPUs (Intel Xeon).", "Together these used 9.8 vCPU-hours."]}}